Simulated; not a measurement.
{"formula": "Ti5Ni6Zn", "space_group": "Immm", "property": "Bader charges", "method": {"name": "r²SCAN, with Bader's analysis of the density", "program": "our DFT code", "known_error": "In our tests on over 100 crystals, our DFT code's and VASP's mean charges of an element differed by 0.01 e in the median, and by about 0.3 e at most, in perchlorates, where our DFT code's match a calculation with all the electrons."}, "notes": ["A Bader charge is not an oxidation state: in a salt it's usually smaller, and in an alloy it also counts how the atoms share the space.", "Our own script averages the atoms' charges, and gives any maximum of the density on a bond between two like atoms of a non-metal or metalloid to those atoms.", "Electrons between the atoms, as in an electride, count as an atom's unless the density has a maximum there."], "structure": {"cell": {"a": 4.18, "b": 6.03, "c": 12.545}, "sites": [["Ti", "2a", 0, 0, 0], ["Ti", "4i", 0, 0, 0.347], ["Ti", "4j", 0.5, 0, 0.1706], ["Ni", "4h", 0, 0.2804, 0.5], ["Ni", "8l", 0, 0.2315, 0.18], ["Zn", "2d", 0.5, 0, 0.5]], "relaxed_in": "r²SCAN", "starting_structure": "a calculated one from the Alexandria database"}, "values": {"mean_charges_e": {"Ti": 1.39, "Ni": -1.13, "Zn": -0.15}, "mean_basin_volumes_Å3": {"Ti": 9.7, "Ni": 15.8, "Zn": 14.7}}, "ground_state": {"method": "r²SCAN", "program": "our DFT code", "energy_above_hull_meV_per_atom": 49, "magnetic_order": "none"}, "run_times": {"this_property": ["Our DFT code, r²SCAN single point with Bader charges (12 atoms, 540 k-points): 41 s on 4 vCPUs (AMD EPYC)."]}}